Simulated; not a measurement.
{"material": "amorphous Hf₆₉Al₂₆Si₅ oxynitride with 30% N", "family": "amorphous high-κ oxides", "design": {"base": "Hf", "second": "Si", "second_percent": 5, "third": "Al", "third_percent": 26, "fourth": null, "fourth_percent": 0, "nitrogen": 30}, "nominal_atomic_percent": {"Al": 9.9, "Hf": 26.27, "N": 18.58, "O": 43.34, "Si": 1.9}, "method": "One cell of this glass, which learned potentials quenched from the melt and DFT then relaxed. One cell's values scatter about the glass's. Springs kept the hot anions from pairing. So fast a quench leaves more disorder than a real glass has, and the composition may really crystallise or unmix. VASP then calculated the cells in r²SCAN+rVV10 at one k-point, without spin. A cell counts as relaxed if no force is over 0.15 eV/Å. A learned potential proposes how the ions follow a strain or a field, and directions in which it slides are pinned. That can leave one cell's modulus a fifth too high. The moduli are Voigt's averages, an upper bound. Neighbours are counted within 1.32 times the cation's usual distance to its three nearest anions, and their means are over the cations. The mean bond length averages each kind of bond's median. The formation energy is from the elements' crystals and molecules, whose runs had their own cutoff and k-meshes, with no correction. The electrons' responses are plain r²SCAN's. The spectrum is of independent electrons on a finer mesh, with the empty bands raised by HSE06's shift. Tauc's line is fitted where α is 30,000 to 200,000 per cm, and no gap is given where it ends well below the cells' lowest transitions. The index is at 633 nm, from ε∞ in a finite field, with that spectrum's dispersion.", "check_against_measurements": {"summary": "Against measurements on dense films and bulk glasses of oxides and oxynitrides, this method's mean error, and its root-mean-square error in a change, were: density 1% low and 5% (45 cases); Young's modulus 18% low and 21% (29 cases); index 1% high and 3% (34 cases); dielectric constant κ 3% low and 37% (76 cases); Tauc gap 13% low and 23% (31 cases, and 1 with no value). Over amorphous materials of all sorts, they were 1% high and 2% for 50 bond lengths, and 1% high and 13% for 53 coordination numbers. No formation energy or thermal conductivity was compared.", "properties": {"density": {"bar": "met", "least_change_taken_as_resolved": "12%"}, "Young's modulus": {"bar": "missed, with an error in a change of 21% (23% among films), against a bar of 11% and 64% for predicting no change", "least_change_taken_as_resolved": "26%"}, "refractive index": {"bar": "missed, with an error in a change of 4.1% among films, against a bar of 3.5% and 19% for predicting no change", "least_change_taken_as_resolved": "7%"}, "dielectric constant κ": {"bar": "missed, with an error in a change of 37% (45% among films), against a bar of 15% and 90% for predicting no change", "least_change_taken_as_resolved": "57%"}, "Tauc gap": {"bar": "missed, with an error in a change of 23%, against a bar of 9% and 39% for predicting no change", "least_change_taken_as_resolved": "26%"}, "mean bond length": {"bar": "missed, with an error in a change of 2.7% among films, against a bar of 2% and 22% for predicting no change", "least_change_taken_as_resolved": "4%"}, "mean coordination number": {"bar": "missed, with an error in a change of 13% (15% among films), against a bar of 10% and 69% for predicting no change", "least_change_taken_as_resolved": "17%"}}}, "atoms_in_the_cell": {"Al": 10, "Hf": 25, "N": 18, "O": 42, "Si": 2}, "density_g_per_cm3": 8.001, "youngs_modulus_gpa": 161.341, "mean_coordination": 5.568, "mean_bond_length_angstrom": 2.049, "formation_energy_ev_per_atom": -2.937, "static_dielectric_constant": 17.432, "refractive_index": 2.165, "tauc_gap_ev": 4.045, "bulk_modulus_gpa": 122.559, "shear_modulus_gpa": 62.994, "electronic_dielectric_constant": 4.499, "hse06_gap_between_levels_at_gamma_ev": 4.262, "failures": [], "structure_from_the_learned_potential": {"cubic_cell_side_angstrom": 10.6, "positions_angstrom": {"Al": [[2.32, 7.113, 3.243], [5.767, 4.871, 1.05], [4.733, 10.528, 10.245], [2.163, 9.234, 5.466], [3.403, 6.364, 6.313], [6.888, 8.237, 7.804], [1.247, 4.864, 5.594], [8.113, 9.336, 10.465], [3.098, 8.239, 8.352], [7.724, 8.141, 5.371]], "Hf": [[5.529, 2.363, 3.559], [5.822, 5.611, 3.876], [10.443, 0.281, 0.835], [4.764, 2.705, 9.394], [8.673, 4.768, 4.932], [8.46, 7.161, 2.578], [0.187, 2.376, 3.334], [7.425, 0.798, 8.182], [5.175, 9.893, 4.89], [2.194, 0.515, 9.006], [2.816, 1.874, 6.139], [5.879, 3.85, 6.446], [7.827, 2.388, 0.618], [10.521, 9.605, 3.778], [5.555, 7.795, 1.604], [10.353, 4.87, 1.256], [10.248, 8.957, 7.717], [10.36, 1.732, 6.235], [0.99, 5.412, 8.665], [2.143, 2.704, 0.678], [0.459, 7.989, 0.028], [7.736, 10.466, 2.716], [8.693, 5.831, 8.137], [3.03, 5.828, 0.659], [2.944, 10.325, 2.081]], "N": [[9.598, 0.618, 2.787], [7.367, 8.733, 1.406], [6.934, 6.661, 8.714], [1.396, 3.08, 5.206], [3.322, 2.146, 8.102], [9.712, 4.525, 9.56], [3.5, 1.248, 0.098], [9.44, 3.074, 1.554], [6.729, 3.862, 4.532], [8.598, 8.903, 3.963], [2.151, 8.956, 3.569], [6.297, 8.992, 6.283], [6.752, 6.094, 2.042], [10.447, 7.022, 8.607], [7.552, 6.499, 4.584], [4.951, 6.304, 0.029], [9.808, 9.435, 9.787], [0.659, 1.837, 10.013]], "O": [[3.384, 10.527, 5.709], [5.377, 8.472, 3.53], [9.542, 6.717, 0.794], [6.703, 1.653, 2.076], [9.062, 0.286, 7.098], [2.968, 8.058, 6.493], [1.445, 6.687, 1.699], [1.348, 3.803, 2.252], [1.482, 1.206, 2.04], [8.616, 2.078, 9.204], [2.211, 6.125, 4.719], [8.554, 7.885, 7.003], [2.24, 5.247, 7.092], [5.052, 4.061, 2.512], [0.431, 8.972, 5.788], [6.032, 1.074, 9.836], [4.822, 5.551, 5.694], [1.665, 9.802, 0.376], [7.803, 4.512, 6.887], [9.345, 2.784, 4.77], [3.933, 9.723, 8.904], [5.176, 4.547, 8.377], [6.573, 0.587, 4.335], [9.654, 5.457, 3.161], [4.321, 6.935, 8.052], [4.143, 0.809, 3.219], [3.876, 6.572, 2.466], [10.218, 5.371, 6.18], [6.485, 3.717, 10.579], [2.269, 6.957, 9.692], [1.541, 9.138, 8.448], [1.268, 0.759, 7.196], [8.33, 0.382, 0.565], [6.203, 2.146, 7.516], [4.472, 9.433, 0.991], [1.465, 4.626, 10.496], [10.396, 8.927, 1.828], [3.793, 3.933, 0.214], [0.031, 3.1, 7.69], [0.654, 0.727, 4.661], [7.071, 9.509, 9.022], [4.546, 2.623, 5.386]], "Si": [[10.091, 2.879, 9.204], [5.376, 6.087, 8.982]]}}, "structure_relaxed_by_dft": {"cubic_cell_side_angstrom": 10.584, "positions_angstrom": {"Al": [[2.341, 7.118, 3.237], [5.776, 4.87, 1.043], [4.739, 10.505, 10.23], [2.164, 9.233, 5.466], [3.394, 6.362, 6.312], [6.862, 8.213, 7.808], [1.23, 4.885, 5.583], [8.104, 9.324, 10.469], [3.089, 8.213, 8.358], [7.715, 8.147, 5.37]], "Hf": [[5.517, 2.376, 3.542], [5.804, 5.621, 3.862], [10.423, 0.292, 0.842], [4.746, 2.684, 9.379], [8.638, 4.748, 4.926], [8.467, 7.156, 2.579], [0.221, 2.403, 3.344], [7.365, 0.74, 8.134], [5.169, 9.893, 4.883], [2.192, 0.51, 8.983], [2.775, 1.865, 6.098], [5.845, 3.84, 6.439], [7.805, 2.382, 0.583], [10.517, 9.601, 3.779], [5.566, 7.782, 1.6], [10.324, 4.852, 1.246], [10.23, 8.937, 7.708], [10.305, 1.686, 6.213], [0.97, 5.384, 8.634], [2.131, 2.705, 0.66], [0.485, 7.991, 0.016], [7.734, 10.467, 2.728], [8.681, 5.816, 8.093], [3.021, 5.804, 0.666], [2.945, 10.327, 2.064]], "N": [[9.612, 0.627, 2.821], [7.374, 8.718, 1.435], [6.919, 6.629, 8.699], [1.371, 3.106, 5.162], [3.305, 2.123, 8.069], [9.687, 4.497, 9.512], [3.51, 1.25, 0.094], [9.435, 3.043, 1.532], [6.708, 3.868, 4.522], [8.599, 8.9, 3.968], [2.184, 8.96, 3.567], [6.312, 9.044, 6.301], [6.767, 6.081, 2.03], [10.439, 7.015, 8.61], [7.539, 6.501, 4.585], [4.938, 6.292, 0.03], [9.793, 9.436, 9.777], [0.655, 1.83, 9.983]], "O": [[3.391, 10.507, 5.719], [5.407, 8.459, 3.543], [9.551, 6.71, 0.795], [6.706, 1.674, 2.074], [9.03, 0.265, 7.069], [2.947, 8.051, 6.5], [1.465, 6.704, 1.705], [1.36, 3.825, 2.242], [1.484, 1.227, 2.03], [8.591, 2.022, 9.171], [2.198, 6.145, 4.719], [8.53, 7.862, 7.006], [2.239, 5.232, 7.074], [5.034, 4.057, 2.485], [0.432, 8.966, 5.784], [6.045, 1.064, 9.825], [4.808, 5.548, 5.68], [1.667, 9.797, 0.378], [7.771, 4.491, 6.873], [9.319, 2.764, 4.766], [3.93, 9.697, 8.904], [5.139, 4.531, 8.351], [6.566, 0.607, 4.332], [9.635, 5.418, 3.167], [4.321, 6.923, 8.026], [4.134, 0.811, 3.228], [3.902, 6.565, 2.487], [10.186, 5.371, 6.218], [6.467, 3.718, 10.536], [2.284, 6.943, 9.677], [1.53, 9.104, 8.462], [1.247, 0.74, 7.186], [8.32, 0.373, 0.613], [6.18, 2.134, 7.5], [4.48, 9.417, 0.999], [1.442, 4.631, 10.477], [10.392, 8.93, 1.831], [3.769, 3.927, 0.181], [0.014, 3.062, 7.643], [0.727, 0.739, 4.673], [7.04, 9.467, 9.044], [4.519, 2.614, 5.374]], "Si": [[10.055, 2.848, 9.159], [5.362, 6.063, 8.966]]}}, "run_times": ["melt and quench on the learned potential PET-MAD-S 1.6 (with VASP's single points, to correct its pressure), 6 runs (97 to 100 atoms): 4,924 to 9,415 s each on 4 vCPUs (AMD EPYC, Intel Xeon).", "r²SCAN+rVV10 relaxation in VASP, 6 runs (97 to 100 atoms): 267 to 499 s each on 16 vCPUs (AMD EPYC, Intel Xeon).", "r²SCAN response to a field in VASP, 4 runs (97 to 100 atoms): 1,300 to 1,795 s each on 16 vCPUs (AMD EPYC).", "r²SCAN+rVV10 force constants in VASP, 4 runs (97 to 100 atoms): 434 to 834 s each on 16 vCPUs (AMD EPYC, Intel Xeon).", "r²SCAN+rVV10 elastic constants in VASP, 6 runs (97 to 100 atoms): 619 to 1,281 s each on 16 vCPUs (AMD EPYC, Intel Xeon).", "HSE06 levels in VASP, 4 runs (97 to 100 atoms): 192 to 241 s each on 16 vCPUs (AMD EPYC, Intel Xeon).", "r²SCAN optical spectrum in VASP, 4 runs (97 to 100 atoms): 387 to 622 s each on 16 vCPUs (AMD EPYC, Intel Xeon)."]}